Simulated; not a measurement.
{"formula": "MgNb2O6", "space_group": "Pbcn", "property": "the electronic and static permittivities, Born charges and optical vibrations at Γ", "method": {"name": "the dielectric response, starting from the crystal as relaxed in HSE06", "program": "our DFT code", "run_in": "HSE06", "as_run": ["Our DFT code calculated the response to a field and the vibrations at Γ by perturbation theory in HSE06, for the relaxed crystal. The force constants come from a coarser k-mesh than usual, and are corrected by the change that r²SCAN shows between the two."], "by_quantity": ["birefringence: HSE06, of the electrons alone, at long wavelengths; in size", "refractive index: HSE06, of the electrons alone, at long wavelengths"], "in_general": "Perturbation theory gives the electronic permittivity and, except in most magnets, the Born charges. Where it can't take the ground state's functional, another stands in. Harmonic vibrations give the ions' part. Against measurements, r²SCAN's electronic permittivity was typically 5% off (HSE06's 2%), at worst 31% high or 66% low, and the top frequency 3%. Across 120 crystals, r²SCAN's static permittivity was typically 4% off below 20, and 21% above. Our DFT code gives the electrons' response and force constants. A repeat uses VASP. Our own scripts take slopes where runs give only forces or Berry phases, impose symmetry and sum rules, find the modes, and apply Gonze and Lee's formulas.", "caveats": ["Those differ slightly, which adds to the error of any difference between the runs, and can by itself fail a check."]}, "notes": ["Our DFT code calculated the response to a field and the vibrations at Γ by perturbation theory in HSE06, for the relaxed crystal. The force constants come from a coarser k-mesh than usual, and are corrected by the change that r²SCAN shows between the two."], "values": {"electronic_permittivity": 4.26, "static_permittivity": 21.7, "refractive_index": 2.064, "birefringence": 0.168, "lowest_optical_vibration_at_Γ_in_cm⁻¹": 74, "highest_vibration_at_Γ_without_the_longitudinal_shift_in_cm⁻¹": 930, "highest_vibration_at_Γ_with_the_longitudinal_shift_in_cm⁻¹": 930}, "structure": {"cell": {"a": 14.198, "b": 5.71, "c": 5.018}, "sites": [["Mg", "4c", 0, 0.1661, 0.25], ["Nb", "8d", 0.1601, 0.3174, 0.7453], ["O", "8d", 0.0795, 0.1176, 0.5916], ["O", "8d", 0.0967, 0.3953, 0.0683], ["O", "8d", 0.2443, 0.3737, 0.4175]], "relaxed_in": "HSE06", "starting_structure": "a measured one from the Crystallography Open Database"}, "notes_on_the_results": {"notes": ["Electronic permittivity ε∞, with the ions held: 3.97 along a, 4.14 along b and 4.67 along c, with a mean of 4.26. Well below the gap and above the vibrations, the mean gives a refractive index of 2.064, and the birefringence is 0.168.", "Born charges in e, as means over directions: Mg +2.72 (principal values +2.31, +2.42 and +3.44), Nb +5.82 (principal values +4.68, +5.82 and +6.98), O1 −2.18 (principal values −3.90, −1.37 and −1.26), O2 −2.47 (principal values −4.10, −2.13 and −1.18), O3 −2.54 (principal values −4.32, −2.39 and −0.90).", "Static permittivity, with the ions free and the cell held: 14.5 along a, 19.8 along b and 30.9 along c, with a mean of 21.7. Of the 17.5 that the ions add to the mean, 3.09 comes from the vibration at 230 cm⁻¹ (kinetic energy 67% O, 23% Nb and 10% Mg), 1.86 from that at 263 cm⁻¹ (54% O, 33% Mg and 13% Nb) and 1.51 from that at 171 cm⁻¹ (75% Nb and 20% O). The lowest vibration that adds 0.1 or more is at 136 cm⁻¹ (87% Nb), and adds 0.87. The polar vibrations' mean frequency, weighted by what each adds and taken over inverse squares, is 241 cm⁻¹.", "Optical vibrations at Γ, without the longitudinal shift, run from 74 to 930 cm⁻¹, and number 105. The lowest one's kinetic energy is 75% Nb and 25% O, and the highest one's 86% O and 14% Nb. With the field that a long polar wave brings, the polar vibrations reach 929 cm⁻¹ at most, so the highest frequency is still the 930 of one that isn't polar."]}, "run_times": {"this_calculation": ["Our DFT code, HSE06 DFPT Γ-point phonons with their ground state (36 atoms, 12 k-points): 16 min on 16 vCPUs (AMD EPYC).", "Our DFT code, r²SCAN DFPT Γ-point phonons with their ground state, 2 runs (36 atoms): 35 s (12 k-points) and 68 s (24 k-points) on 16 vCPUs (AMD EPYC).", "Our DFT code, HSE06 single point (36 atoms, 9 k-points): 19 s on 16 vCPUs (AMD EPYC).", "Our DFT code, HSE06 DFPT permittivity and Born charges with their ground state (36 atoms, 9 k-points): 10 min on 16 vCPUs (AMD EPYC).", "Our DFT code, HSE06 DFPT permittivity and Born charges with their ground state (36 atoms, 24 k-points): 29 min on 32 vCPUs (Intel Xeon).", "Our DFT code, r²SCAN DFPT permittivity and Born charges with their ground state (36 atoms, 9 k-points): 1.7 min on 16 vCPUs (Intel Xeon).", "Our DFT code, r²SCAN DFPT permittivity and Born charges with their ground state (36 atoms, 24 k-points, further k-points of its own for the field's response): 36 s on 4 vCPUs (Intel Xeon 6975P-C).", "Together these used 23 vCPU-hours."]}}